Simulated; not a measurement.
{"fragment": "CCO", "formula": "C2O", "face": "Ni(111)", "about": "Part of a network of reactions for the thermal atomic layer deposition of Ni on itself. The slab was cut from the crystal at rev-vdW-DF2's lattice (a = 3.497 Å), and is 6.1 Å thick, with its lowest 50% of atoms held. It's a magnet in rev-vdW-DF2, with up to 0.7 μB on an atom, and the learned potentials that proposed its structures take no spin. In rev-vdW-DF2's tests of this slab with Cl, CO and an adatom, a finer k-mesh than the energies' moved an energy of adsorption by up to 0.01 eV (0.8%), a wider cell (where the site was the same) by 0.007 eV (0.4%), and more held layers by 0.01 eV (0.6%), where the percentages are of those energies' mean size. r²SCAN+rVV10 makes the clean slab a stronger magnet than rev-vdW-DF2 does (0.81 μB an atom against 0.65), and can stand apart on it: counted from CH₄ and H₂, it puts a C atom 0.48 eV higher, against at most 0.13 on the pure metals without spin.", "method": "Plane-wave PAW DFT. rev-vdW-DF2 made the structures and vibrations, from starts that learned potentials proposed, and r²SCAN+rVV10, optB88-vdW and RPBE are single points on those structures. optB88-vdW is close kin to rev-vdW-DF2, so their agreement shows little, and RPBE has no dispersion, so it binds large fragments too weakly. A star marks what is adsorbed. Each fragment is alone in its cell on a clean face, where a film that grows is crowded and rough. Energies are electronic, with no zero-point energy unless they say so. The slab is Ni64, with its lowest 32 atoms held, in a cell of 0.85 nm² by 22.5 Å, with a dipole correction. Its k-mesh is 2×2 shifted for structures and 3×3 shifted for energies, which are extrapolated from a Gaussian smearing of 0.2 eV. Each energy had a search for lower electronic states. rev-vdW-DF2's also tested for a magnet, and the other methods have spin only where it found one. Free molecules and solids were relaxed in rev-vdW-DF2 too, in cells and meshes of their own, and each method has one cutoff for them and the slab. Atoms count as bonded within 1.22 times the sum of their covalent radii plus 0.1 Å, and hollows of different stacking aren't told apart. Wavenumbers are with the slab held still, so by the reduced mass the stretch of a bond to one of its atoms is too low, by up to about half where that atom is much the lighter.", "search": "The learned potential PET-MAD relaxed 112 starts, which were made by docking it at random sites. It then tried 64 changes to the lowest. Another learned potential relaxed 144 more starts. DFT relaxed 5 of the proposed structures.", "known_errors": ["Against 9 binding energies of H, O and small molecules on Ru, Rh and Ir, derived from measurements, the mean absolute error was 0.33 eV (29% of the mean size) in rev-vdW-DF2, 0.49 (43%) in r²SCAN+rVV10, 0.33 (29%) in optB88-vdW and 0.29 (25%) in RPBE. In rev-vdW-DF2, all of them were too strong. RPBE's error is mostly that of NH₃ and two alkanes, which it binds too weakly or not at all. In rev-vdW-DF2, 7 differences between them of over 0.2 eV (0.61 on average) were 25% off, and 100% had the right sign. So rev-vdW-DF2 missed our pass mark (0.2 eV and 25%, with differences under 50% off and 85% right in sign). Trends between faces are barely tested. No measured case had a halogen, a precursor or a large ligand, or was on Mo or a compound.", "No measured case had B, Si, P, a bare cluster or a C–C scission, and the error in an energy of formation grows with each atom.", "A random 75 early fragments were searched again, about three times as hard and from another seed. In rev-vdW-DF2 that found a state over 0.1 eV lower (3% of a mean formation energy) in 6 of them, by at most 0.8 eV. The larger ones among them had had about 50 to 65 starts on PET-MAD, where later ones have 112."], "formation_energy_eV": {"reaction": "2 CH4(g) + H2O(g) → CCO* + 5 H2(g)", "rev-vdW-DF2": 2.99, "r²SCAN+rVV10": 3.4, "optB88-vdW": 2.93, "RPBE": 3.63, "range": "0.70 eV, 22% of their mean size (0.47 eV without RPBE)", "signs": "agree"}, "in_rev-vdW-DF2": {"bonded": "C to 3 Ni", "bonds_to_the_slab_Å": {"C1–Ni(s)": [1.89, 1.89, 1.9]}, "own_bonds_Å": {"C1–C2": 1.33, "C2–O3": 1.17}, "bader_charge_e": -0.48, "bader_charges_e": {"C1": -0.29, "C2": 0.85, "O3": -1.04}, "work_function_eV": {"clean": 5.33, "with_it": 5.5}, "d_band_centre_of_the_bonded_atoms_when_clean_eV": -1.46, "moment_of_the_cell_μB": {"clean": 41.45, "with_it": 40.92}, "largest_move_of_a_slab_atom_Å": 0.08, "wavenumbers_cm-1": "42 42 303 346 354 557 559 1229 2074", "poses_and_their_eV_above_it_on_the_structures_mesh": [["C to 3 Ni", 0.0], ["C to 3 Ni", 0.08]], "structure_Å": "C1 0.00 0.00 1.26; C2 0.02 -0.01 2.58; O3 0.03 -0.02 3.75; Ni(s) -0.01 -1.46 0.06; Ni(s) -1.28 0.74 0.07; Ni(s) 1.26 0.74 0.06"}, "run_times": ["a search for a fragment's poses with the learned potential PET-MAD (67 atoms): 638 s on 16 vCPUs (Intel Xeon).", "relaxations with a learned potential, and not DFT (67 atoms): 15 s on one shared H100.", "rev-vdW-DF2 relaxation of a slab, 6 runs (64 to 67 atoms): 78 to 529 s each on 16 vCPUs (AMD EPYC, Intel Xeon).", "rev-vdW-DF2 single point on a slab, with a search for lower electronic states, 3 runs (64 to 67 atoms): 145 to 168 s each on 16 vCPUs (AMD EPYC, Intel Xeon).", "r²SCAN+rVV10 single point on a slab, with a search for lower electronic states, 2 runs (64 to 67 atoms): 550 to 846 s each on 16 vCPUs (Intel Xeon).", "optB88-vdW single point on a slab, with a search for lower electronic states, 2 runs (64 to 67 atoms): 131 to 158 s each on 16 vCPUs (AMD EPYC).", "RPBE single point on a slab, with a search for lower electronic states, 2 runs (64 to 67 atoms): 196 to 316 s each on 16 vCPUs (Intel Xeon).", "rev-vdW-DF2 force constants of an adsorbate by finite differences in the DFT code (67 atoms): 375 s on 16 vCPUs (AMD EPYC)."]}